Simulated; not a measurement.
{"formula": "Rb2NiF6", "space_group": "Fm-3m", "property": "barrier to an ion's migration", "of": {"ion": "Rb", "charge": 1, "mechanism": "vacancy", "path": "the easiest"}, "method": {"name": "r²SCAN+U (U = 2.4 eV on Ni) in a supercell, on paths from nudged elastic bands in the learned potential PET-MAD", "program": "The DFT code, with UPET 0.3.1 and ASE 3.30 for the paths", "known_error": ""}, "notes": ["The barrier is the least energy, above the lowest form of one isolated vacancy, at which the hops that were found join into an endless path. The energy to make the vacancy, its binding to other defects, and zero-point motion are left out.", "The supercell has 72 atoms and repeats every 11.9 Å, with the crystal's lattice held. The vacancy is made by removing Rb⁺, against a uniform background charge, so no polaron goes with it.", "The potential's own figures and the neighbours at the saddle come from structures that the learned potential PET-MAD relaxed and DFT didn't. The potential was trained on r²SCAN, and has no notion of charge.", "Within one search, any second potential only recalculates the energies, with no atom moved, and its figures aren't given here.", "The search follows a limited number of forms and hops, and can miss a lower path.", "Fixed settings of the search for hops, unless a run says otherwise: BFGS relaxes the defect's forms to 0.015 eV/Å or for 150 steps, whichever comes first. Each hop is first relaxed halfway along, in up to 5 of the roomiest ways past the atoms in between. Only hops that may bear on a barrier, and a few more, get a band, by one of those ways. Another way gets one only if its middle lies below that band's top, so a lower way can be missed. A band starts with 5 to 9 images between its ends, and has springs of 1 eV/Å² and the improved tangent. FIRE moves it to 0.3 eV/Å or for 25 steps, and then, with its top image climbing and looser limits for the others, to 0.04 eV/Å or for 80 steps. A band that passes a resting place is split there. A top image that hasn't settled is then moved on its own, by BFGS. A hop is given up if its ends relax to other places, if over 0.12 eV/Å is left on its top image, or if an atom jumps over 2.2 Å between images. In a larger cell BFGS relaxes each form and saddle to 0.01 eV/Å or for 110 steps, with a saddle kept from moving along its unstable mode, or along its band if none is found. It counts as lost there if its fastest atom's distance to one of its 4 nearest neighbours changes by over 0.3 Å. Any band still running 120 minutes into the search is stopped, and so is any relaxation at 180 minutes.", "Fixed settings of the denser bands in PET-MAD: up to 12 hops that still have no saddle, and may decide the easiest path or the barrier that was asked for, get such bands from two starts, and keep the lower. Those have 7 to 35 images between their ends, whatever number the run has set, and springs of 5 eV/Å². FIRE moves them whole for up to 250 steps, and only then do their top images climb, by BFGS. They are given up 220 minutes into the search, and in this potential the search's other two limits on time are 180 minutes longer than usual.", "Fixed settings of DFT's correction of a hop: it takes up to 10 quasi-Newton steps, which start from the potential's force constants and move no atom over 0.2 Å. They end once the next is predicted to change the energy by under 0.02 eV, or 0.06 after the last that is allowed, and that change is added. A saddle whose first forces reach 0.15 eV/Å (rms) is also tested by a step off it, if any step is left.", "The remaining notes are on the crystal's structure and ground state.", "In a compound of low-spin Fe, Co or Ni without moments, the gap in r²SCAN+U can be too wide as well as too narrow."], "caution": "Some of these results are doubtful; see the notes after them.", "values": {"barrier_eV": 1.07, "path_crosses_the_crystal": "in all three directions", "hops_calculated_in_DFT": [{"between": "two Rb sites", "length_Å": 4.2, "direction": "along ⟨100⟩", "saddle_above_the_lowest_form_eV": 1.07}], "neighbours_of_the_moving_ion": {"at_the_limiting_saddle": "4 F at 2.55 Å and 2 Ni at 3.35 Å", "nearest_other_atom_there": "F at 3.73 Å", "nearest_F_there_had_they_not_moved": "2.13 Å", "nearest_F_when_it_is_on_its_lattice_site": "12 at 2.99 Å"}, "by_the_learned_potential_alone": {"barrier_without_size_correction_eV": null, "energies_along_the_limiting_hop_without_size_correction_eV": [0.0, 0.11, 0.39, 0.81, 1.08, 0.85, 0.42, 0.12, 0.0], "limiting_hop_bows_by_Å": 0.0}}, "structure": {"cell": {"a": 8.408}, "sites": [["Rb", "8c", 0.25, 0.25, 0.25], ["Ni", "4a", 0, 0, 0], ["F", "24e", 0.2117, 0, 0]], "relaxed_in": "r²SCAN+U (U = 2.4 eV on Ni)", "starting_structure": "a measured one from the Crystallography Open Database"}, "ground_state": {"method": "r²SCAN+U", "program": "dft", "energy_above_hull_meV_per_atom": 0, "magnetic_order": "none"}, "notes_on_the_results": {"notes": ["For the vacancy and the saddle, DFT's energy is that of a structure which the potential relaxed and DFT didn't, since DFT's forces on it were already small.", "The barrier isn't corrected for the strain between the defect and its periodic copies, which is often worth 0.1 eV. The potential's correction, from a cell of 288 atoms (16.8 Å), wasn't applied, since its energies shift there against each other by up to 0.25 eV, which is more than strain would explain, so the cell's size may matter more than usual. With the larger cell's energies, the potential's own barrier would go from 1.08 to 0.82 eV. No elastic band was run there, and its forms and saddles were only relaxed again, so one of them may have turned into another.", "On the potential's vacancy and saddle, r²SCAN+U found forces of 0.08 eV/Å (rms), for which the change from relaxing, under 0.02 eV, was only estimated.", "Of 2 candidate hops, the potential has a finished band for each. With no correction for the cell's size, it has the limiting hop's top at 1.08 eV. The lowest hop that this calculation left to the potential is one of 5.95 Å along ⟨110⟩, with its top at 1.88 eV.", "The potential's own barrier has no value, since the top of a hop that may decide the barrier changes from 1.08 to 0.82 eV between supercells of 72 and 288 atoms. Taken as they stand, its energies give 1.08 eV in this supercell."]}, "run_times": {"this_property": ["The learned potential PET-MAD, relaxations and nudged elastic bands for a vacancy's hops, then single points of the smaller cell in PET-OMat (71 atoms, at least 2 paths, minima and saddles relaxed again with 287 atoms): 7.8 min on 16 vCPUs (AMD EPYC).", "The learned potential PET-MAD, finite-difference Hessian to precondition DFT's steps, 2 runs (71 atoms): 77 to 80 s each on 4 vCPUs (AMD EPYC).", "r²SCAN+U single point, 2 runs (71 atoms, 1 k-point, charged cell): 13 to 14 s each on 4 vCPUs (AMD EPYC).", "Together these used 2.3 vCPU-hours."]}}